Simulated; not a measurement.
{"formula": "Mg3WN4", "space_group": "Pmn2_1", "property": "point defect", "of": {"defect": "N vacancy", "site": ["N", "2a", 0, 0.1361, 0.5978]}, "method": {"name": "DD-RSH-CAM supercell at one k-point, with the atoms held where r²SCAN left them after a search in PBEsol, and corrected for its size", "program": "VASP 6.6.1, with our DFT code for the band gap and the permittivities, and pydefect 0.10.1 for the correction", "known_error": "Seven anion vacancies' levels were 0.2 eV from measured ones on average."}, "notes": ["Each charge's spin was chosen at a k-point that splits degenerate levels, and in PBEsol unless another came close there, so a higher one may be the true one.", "The remaining notes are on the crystal's structure and ground state.", "The gap in r²SCAN is typically 20 to 30% too narrow, by our tests."], "caution": "Some of these results are doubtful; see the notes after them.", "structure": {"cell": {"a": 6.734, "b": 5.821, "c": 5.243}, "sites": [["Mg", "2a", 0, 0.1622, 0], ["Mg", "4b", 0.2477, 0.3312, 0.4994], ["W", "2a", 0, 0.8295, 0.4911], ["N", "2a", 0, 0.1361, 0.5978], ["N", "2a", 0, 0.8271, 0.1378], ["N", "4b", 0.2308, 0.6772, 0.5986]], "relaxed_in": "r²SCAN", "starting_structure": "a calculated one from the Open Quantum Materials Database"}, "values": {"host_band_gap_eV": 5.57, "stable_charges": [2, 1, 0, -1, -2], "further_charges_may_be_stable": true, "transition_levels": [{"charges": "+2/+1", "above_valence_band_eV": 1.12, "below_conduction_band_eV": 4.45}, {"charges": "+1/0", "above_valence_band_eV": 3.75, "below_conduction_band_eV": 1.82}, {"charges": "0/-1", "above_valence_band_eV": 4.37, "below_conduction_band_eV": 1.2}, {"charges": "-1/-2", "above_valence_band_eV": 5.24, "below_conduction_band_eV": 0.33}]}, "ground_state": {"method": "r²SCAN", "program": "our DFT code", "energy_above_hull_meV_per_atom": 0, "magnetic_order": "none"}, "notes_on_the_results": {"notes": ["Charges from +3 to −3 were calculated, in a supercell of 64 atoms whose images lie 10.3 Å apart. There, at one mean-value k-point, away from Γ, VASP relaxed 19 defect structures with PBEsol, and then, with r²SCAN, the best at each charge that the defect held. A relaxation stops, often at its first step in the second functional, once it is predicted to gain under 4 meV more in the first or 8 meV in the second, and that gain is counted. One that runs out of steps may have up to 50 meV left. The size correction (after Kumagai and Oba) uses a static permittivity of 8.0 to 9.9 by axis. Of three sites it is on the one that is lowest at a charge of +3, by 0.01 and 0.16 eV in PBEsol. Its other charges were started only there, and on another site its levels may differ.", "VASP then ran DD-RSH-CAM on seven of the defect's structures and on the perfect cell, with the atoms held. Those are the states that were stable in r²SCAN or might become so, and the hybrid hasn't tested any other charge. The valence-band top is the perfect cell's highest level, moved by r²SCAN's step from its k-point to the true top, and the gap of 5.6 eV is DD-RSH-CAM's by our DFT code. These values leave out spin–orbit coupling, which narrows the ground state's gap by 0.06 eV. DD-RSH-CAM's share of exact exchange falls from 100% at short range to 22% at long range, which is the inverse of the crystal's electronic permittivity, and is half way between at 0.4 Å. Where a band edge is made of d levels whose shell isn't full, DD-RSH-CAM's gap can be far too wide: by 1 to 3 eV in the monoxides from MnO to NiO (Liu et al., 2020, J. Phys.: Condens. Matter 32, 015502). In our tests it is 0.7 eV too wide in TiO₂, whose shell is empty, and in LiCoO₂, whose cobalt has no moment, it is 6.5 eV where HSE06 gives 4.2.", "As the Fermi level rises through the gap, the defect's charge seems to go from +2 to +1, then 0, then −1, then −2. (+2/+1) lies 1.12 eV above the valence-band top and 4.45 eV below the conduction-band bottom. (+1/0) lies 3.75 eV above the valence-band top and 1.82 eV below the conduction-band bottom. (0/−1) lies 4.37 eV above the valence-band top and 1.20 eV below the conduction-band bottom. (−1/−2) lies 5.24 eV above the valence-band top and 0.33 eV below the conduction-band bottom.", "Counting from the valence-band top, the study from r²SCAN's energies, in HSE06's gap of 4.8 eV, has (+2/+1) at 0.66 eV; (+1/0) at 3.22 eV; (0/−1) at 3.85 eV; (−1/−2) at 4.64 eV. That puts (+2/+1) 4.16 eV, (+1/0) 1.60 eV, (0/−1) 0.98 eV and (−1/−2) 0.19 eV below HSE06's conduction-band bottom.", "At a charge of +2, with one unpaired electron and 73% of the atoms' spin on one W, its nearest W (at first 1.87 Å away) moves about 0.05 Å outwards, and its 3 nearest Mg (at first 2.08 to 2.11 Å away) move by 0.3 to 0.5 Å outwards. At a charge of +1, its nearest W (at first 1.87 Å away) moves about 0.05 Å outwards, and its 3 nearest Mg (at first 2.08 to 2.11 Å away) move about 0.1 Å outwards. At a charge of 0, with one unpaired electron and 70% of the atoms' spin on one W, its nearest W (at first 1.87 Å away) moves about 0.05 Å inwards, and its 3 nearest Mg (at first 2.08 to 2.11 Å away) move by under 0.05 Å on average. At a charge of −1, with two unpaired electrons and 76% of the atoms' spin on one W, its nearest W (at first 1.87 Å away) moves about 0.1 Å inwards, and its 3 nearest Mg (at first 2.08 to 2.11 Å away) move about 0.05 Å inwards. At a charge of −2, with one unpaired electron and 76% of the atoms' spin on one W, its nearest W (at first 1.87 Å away) moves about 0.15 Å inwards, and its 3 nearest Mg (at first 2.08 to 2.11 Å away) move about 0.1 Å inwards.", "At a charge of −1, DD-RSH-CAM leaves a force of 1.2 eV/Å, net of any in the perfect cell, on an atom, so that state might gain up to some tenths of an eV by relaxing.", "The study in r²SCAN has these doubts, which the hybrid hasn't tested. A separate search, for the crystal's doping limits, found this defect lower, with a formation energy at the valence-band top of −0.86 eV at a charge of +1 and 6.24 eV at −1, though perhaps on another site. So a stable charge or a level may be missing or wrong here.", "In the study in r²SCAN, the last electron at a charge of −2 is bound hardly more deeply, if at all, than one that traps itself in the perfect crystal, which gains 0.37 eV with its self-interaction avoided. So it may belong or pass to the host, and that charge may not be stable."]}, "run_times": {"this_property": ["Our DFT code, r²SCAN DFPT permittivity and Born charges with their ground state (16 atoms, 48 k-points, further k-points of its own for the field's response): 14 s on 4 vCPUs (AMD EPYC 9R45).", "Our DFT code, RPA@r²SCAN dielectric matrix at one q-point with its ground state (16 atoms, 2 k-points, 857 empty bands, 150 eV screening cutoff): 13 s on 16 vCPUs (Intel Xeon).", "Our DFT code, DD-RSH-CAM single point (16 atoms, 36 k-points): 46 s on 16 vCPUs (AMD EPYC).", "Our DFT code, DD-RSH-CAM's screened stand-in single point with band energies (16 atoms, 36 k-points, bands at 8 k-points): 77 s on 16 vCPUs (AMD EPYC).", "Our DFT code, r²SCAN single point (16 atoms, 48 k-points): 9 s on 4 vCPUs (Intel Xeon 6975P-C).", "Our DFT code, HSE06 single point with band energies (16 atoms, 36 k-points, bands at 8 k-points): 68 s on 16 vCPUs (AMD EPYC).", "Our DFT code, r²SCAN single point with band energies (16 atoms, 108 k-points, bands at 4 k-points): 16 s on 4 vCPUs (Intel Xeon 6975P-C).", "Our DFT code, r²SCAN DFPT Γ-point phonons, permittivity and Born charges with their ground state (16 atoms, 48 k-points, further k-points of its own for the field's response): 95 s on 4 vCPUs (Intel Xeon Platinum 8488C).", "pydefect, finite-size charge corrections, 31 runs: 2 to 4 s each on 4 vCPUs, summing to 69 s.", "Its runs, timed or not, include those on the perfect crystal, and the semilocal search for the defect's structures."]}}